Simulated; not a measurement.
{"formula": "Ru", "space_group": "P6_3/mmc", "property": "barrier to an atom's migration", "of": {"atom": "Ru", "mechanism": "interstitial", "path": "the easiest"}, "method": {"name": "r²SCAN in a supercell, on paths from nudged elastic bands in the learned potential PET-MAD", "program": "The DFT code, with UPET 0.3.1 and ASE 3.30 for the paths", "known_error": ""}, "notes": ["The barrier is the least energy, above the lowest form of one isolated interstitial, at which the hops that were found join into an endless path. The energy to make the interstitial, its binding to other defects, and zero-point motion are left out.", "The supercell has 48 atoms and repeats every 8.7 Å, with the crystal's lattice held. The interstitial is neutral, since the crystal is a metal.", "The potential's own figures, the hops' lengths and the size corrections come from structures that the learned potential PET-MAD relaxed and DFT didn't. The potential was trained on r²SCAN.", "Each energy has its own size correction, for the strain between the defect and its periodic copies, which the potential finds in a cell of 288 atoms.", "An element's sites are numbered in the order in which the structure lists them.", "The search follows a limited number of forms and hops, and can miss a lower path.", "Fixed settings of the search for hops, unless a run says otherwise: BFGS relaxes the defect's forms to 0.015 eV/Å or for 150 steps, whichever comes first. Each hop is first relaxed halfway along, in up to 5 of the roomiest ways past the atoms in between. Only hops that may bear on a barrier, and a few more, get a band, by one of those ways. Another way gets one only if its middle lies below that band's top, so a lower way can be missed. A band starts with 5 to 9 images between its ends, and has springs of 1 eV/Å² and the improved tangent. FIRE moves it to 0.3 eV/Å or for 25 steps, and then, with its top image climbing and looser limits for the others, to 0.04 eV/Å or for 80 steps. A band that passes a resting place is split there. A top image that hasn't settled is then moved on its own, by BFGS. A hop is given up if its ends relax to other places, if over 0.12 eV/Å is left on its top image, or if an atom jumps over 2.2 Å between images. In a larger cell BFGS relaxes each form and saddle to 0.01 eV/Å or for 110 steps, with a saddle kept from moving along its unstable mode, or along its band if none is found. It counts as lost there if its fastest atom's distance to one of its 4 nearest neighbours changes by over 0.3 Å. Any band still running 120 minutes into the search is stopped, and so is any relaxation at 180 minutes.", "Fixed settings of the denser bands in PET-MAD: up to 12 hops that still have no saddle, and may decide the easiest path or the barrier that was asked for, get such bands from two starts, and keep the lower. Those have 7 to 35 images between their ends, whatever number the run has set, and springs of 5 eV/Å². FIRE moves them whole for up to 250 steps, and only then do their top images climb, by BFGS. They are given up 220 minutes into the search, and in this potential the search's other two limits on time are 180 minutes longer than usual.", "Fixed settings of DFT's correction of a hop: it takes up to 10 quasi-Newton steps, which start from the potential's force constants and move no atom over 0.2 Å. They end once the next is predicted to change the energy by under 0.02 eV, or 0.06 after the last that is allowed, and that change is added. A saddle whose first forces reach 0.15 eV/Å (rms) is also tested by a step off it, if any step is left.", "The remaining notes are on the crystal's structure and ground state.", "A crystal with this formula and space group has been made, but this one began from another, predicted structure, and needn't have the same arrangement of atoms."], "values": {"barrier_eV": 0.45, "path_crosses_the_crystal": "in the ab plane", "hops_calculated_in_DFT": [{"between": "form A and form A", "atoms_move_by_Å": [1.2, 1.08, 1.08], "saddle_above_the_lowest_form_eV": 0.45}], "neighbours_of_the_atom_that_moves_farthest": {"at_the_limiting_saddle": "6 Ru at 2.19 to 2.51 Å", "nearest_other_atom_there": "Ru at 2.76 Å"}, "size_correction_in_the_barrier_eV": -0.02, "by_the_learned_potential_alone": {"barrier_eV": 0.56, "energies_along_the_limiting_hop_without_size_correction_eV": [0.0, 0.18, 0.48, 0.58, 0.41, 0.14, 0.01], "limiting_hop_bows_by_Å": 0.1}}, "structure": {"cell": {"a": 2.688, "c": 8.652}, "sites": [["Ru", "2a", 0, 0, 0], ["Ru", "2c", "1/3", "2/3", 0.25]], "relaxed_in": "r²SCAN", "starting_structure": "a calculated one from the Alexandria database"}, "ground_state": {"method": "r²SCAN", "program": "dft", "energy_above_hull_meV_per_atom": 89, "magnetic_order": "none"}, "notes_on_the_results": {"notes": ["As the potential relaxes it, without DFT, the interstitial can rest in several forms. Form A is a pair of Ru atoms 2.16 Å apart, in place of one on a site of Ru1. Form B, which is 0.59 eV higher, is a pair of Ru atoms 2.19 Å apart, in place of one on a site of Ru2. Form C, which is 0.67 eV higher, is at (0.00, 0.00, 0.16), with 4 Ru at 2.17 to 2.24 Å.", "On the potential's interstitial and saddle, r²SCAN found forces of 0.21 eV/Å (rms). Relaxing them in r²SCAN moved atoms by up to 0.06 Å. That took 1 step for the interstitial and 1 step for the saddle.", "Of 20 candidate hops, the potential has a finished band for 10. The search dropped 5 of the 20 beforehand, for lying over about 5 eV halfway or for sliding to another resting place. With no correction for the cell's size, it has the limiting hop's top at 0.58 eV. The lowest hops that this calculation left to the potential are one from form A to form B, in which 3 atoms move together, by 1.08, 0.98 and 0.86 Å, with its top at 0.60 eV; one from form A to form A, in which the interstitial only turns in place, 2 atoms moving by 1.49 and 1.49 Å, at 0.76 eV; one from form A to form B, in which 3 atoms move together, by 1.54, 1.08 and 0.98 Å, at 0.77 eV. Those with no finished band include one from form B to form C, in which 2 atoms move, by 0.98 and 0.94 Å, whose roughly relaxed middle lies at 0.59 eV (though its saddle is probably over 0.77).", "No barrier is given for all three directions, since DFT moves the atoms at the two ends of one hop by over a third of its length in all, so one end may have slid into the other.", "In the supercell the potential has 0.58 eV for the saddle that limits its own easiest path, and on the same structures, with no atom moved, a second potential, PET-OMat, has 0.61 eV.", "The remaining notes are on the crystal's structure and ground state.", "Another structure of this formula, a measured one (COD 9017842) in space group P6_3/mmc too but with its atoms arranged differently, lies 88 meV per atom below the crystal."]}, "run_times": {"this_property": ["The learned potential PET-MAD, relaxations and nudged elastic bands for an interstitial's hops, then single points of the smaller cell in PET-OMat (49 atoms, at least 10 paths, minima and saddles relaxed again with 289 atoms): 33 min on 16 vCPUs (AMD EPYC).", "The learned potential PET-MAD, finite-difference Hessian to precondition DFT's steps, 2 runs (49 atoms): 32 to 50 s each on 4 vCPUs.", "r²SCAN single point, 5 runs (49 atoms, 5×5×5 k-mesh): 55 s to 2.3 min each on 16 vCPUs (AMD EPYC), summing to 8.2 min.", "Together these used 11 vCPU-hours."]}}